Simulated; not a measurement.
{"formula": "CuSiF6·4H2O", "space_group": "P2_1/c", "property": "refractive index and optical absorption", "method": {"name": "r²SCAN+rVV10 by independent particles, moved to HSE06's gap, without excitons, local fields, phonons or spin–orbit coupling", "program": "dft", "known_error": "We have no test on magnets, and in our tests on 54 other crystals with direct gaps over 1.2 eV, it missed the refractive index measured below the gap by 3% on average."}, "notes": ["The onsets share the error of HSE06's gap. In our tests on nine magnetic oxides of copper, HSE06's gap was always wider than the measured one, by 1.4 eV on average.", "The remaining notes are on the crystal's structure and ground state.", "Without a U, the gap in r²SCAN+rVV10 of a compound with moments on an open d shell can be several times too narrow.", "r²SCAN+rVV10 can choose the wrong magnetic order, or give one to a crystal that really has none."], "caution": "Some of these results are doubtful; see the notes after them.", "structure": {"cell": {"a": 5.157, "b": 9.436, "c": 7.16, "beta": 105.68}, "sites": [["Cu", "2a", 0, 0, 0], ["H", "4e", 0.219, 0.1432, 0.7854], ["H", "4e", 0.2168, 0.2329, 0.9666], ["H", "4e", 0.2433, 0.7227, 0.4554], ["H", "4e", 0.2457, 0.6224, 0.2827], ["Si", "2d", 0.5, 0, 0.5], ["O", "4e", 0.1104, 0.1644, 0.8749], ["O", "4e", 0.2577, 0.6233, 0.4213], ["F", "4e", 0.2462, 0.6028, 0.0374], ["F", "4e", 0.2971, 0.0614, 0.2929], ["F", "4e", 0.4025, 0.1369, 0.6223]], "relaxed_in": "r²SCAN+rVV10", "starting_structure": "a measured one, of the deuterated compound, from the Crystallography Open Database"}, "values": {"refractive_index_at_long_wavelengths": 1.42, "electronic_permittivity": 2.02, "refractive_index_at_589_nm": 1.43, "refractive_index_at_589_nm_by_polarisation": {"at 41° from a": 1.39, "along b": 1.44, "at 25° from c": 1.45}, "birefringence_at_long_wavelengths": 0.054, "birefringence_at_589_nm": 0.056, "abbe_number": 110, "onset_of_direct_absorption_at_1_per_μm_eV": 5.33, "onset_above_band_gap_eV": 0.16, "onset_of_direct_absorption_at_10_per_μm_eV": 7.48, "direct_absorption_at_589_nm_per_μm": 0, "efficiency_of_an_ideal_solar_cell_0.5_μm_thick_by_direct_absorption_percent": 0.0}, "ground_state": {"method": "r²SCAN+rVV10", "program": "dft", "energy_above_hull_meV_per_atom": 0, "magnetic_order": "ferromagnetic", "kind_of_order_is_decided_in_this_method": false}, "notes_on_the_results": {"notes": ["Every transition is moved up by 3.33 eV, which makes the least direct gap 5.32 eV, as in HSE06. The band gap in HSE06 is 5.17 eV, and without a phonon or the flip of a spin nothing is absorbed between the two.", "The transition across r²SCAN+rVV10's least direct gap, at Γ, is forbidden or nearly so: its Kane energy 2|p|²/m is under 0.01 eV. No transition at that point up to 3.0 eV higher has a mean Kane energy of 1 eV.", "Some polarisation reaches 1 per μm at 5.32 eV, and each has done so by 6.25 eV. But they don't all reach it at once until 7.48 eV.", "Up to 12 eV, the mean ε₂, smoothed by 0.1 eV, has peaks of 0.72 at 7.6 eV, 0.27 at 8.9 eV, 0.39 at 9.9 eV and 0.40 at 10.8 eV.", "The shift exceeds the gap that it corrects, so the strength of the absorption near the edge is uncertain. Where that absorption is strong, the index is uncertain too, even at long wavelengths. In a magnet one shift for all transitions is crude, and those within an ion's own shell, which colour many such crystals, are missing. Local fields would lower the index and the absorption most for light polarised perpendicular to its chains.", "The remaining notes are on the crystal's structure and ground state.", "Its volume ends 5% smaller than in the measured structure from which it began. The calculation leaves out thermal and zero-point expansion.", "The magnetic order is undecided, since the lowest states are too close to rank with confidence."]}, "run_times": {"this_property": ["HSE06 single point with band energies (40 atoms, 24 k-points, bands at 5 k-points, spin-polarised): 59 s on 16 vCPUs (AMD EPYC).", "r²SCAN+rVV10 single point with independent-particle optics (40 atoms, 120 k-points, 186 bands, k·p interpolation between the k-points, spin-polarised): 79 s on 16 vCPUs (AMD EPYC).", "r²SCAN+rVV10 single point with independent-particle optics (40 atoms, 120 k-points, 1 k-point for the optics, 51 empty bands, spin-polarised): 2.3 min on 16 vCPUs (Intel Xeon).", "Together these used 74 vCPU-minutes."]}}